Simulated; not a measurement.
{"formula": "Co2VAl", "space_group": "Fm-3m", "property": "phonon-limited electrical resistivity", "method": {"name": "Harmonic phonons and their coupling to each spin's electrons by linear response in PBEsol, without spin–orbit coupling, and then the Boltzmann equation with the spins held in the ground state's order, whose result our own script scales to the converged plasma energies", "program": "dft", "known_error": "It leaves out magnons and disorder of the spins, and in our tests it gave 0.24 to 0.79 times the measured resistivities of seven magnets that are ordered at 300 K, and Fe's current a polarisation of 21%, against 77% measured in a film (arXiv:2412.20531)."}, "notes": ["The mesh of phonons stands for a supercell 12 Å wide.", "Magnons and disorder of the spins are left out. They add to the resistivity and mix the two spins' currents, the more so the nearer the ordering temperature is, which isn't calculated here.", "A magnet's phonons are interpolated plainly, with no correction from the mesh for the Fermi surface, which can put λ a fifth or more off.", "These numbers are for spins that are held in order, which can itself make directions differ. If the real crystal orders only below 300 K, or not at all, then at 300 K its current isn't polarised, and any disordered moments may scatter more than the phonons do.", "It's in PBEsol since the DFT code's linear response in r²SCAN doesn't take magnets.", "The remaining notes are on the crystal's structure and ground state.", "r²SCAN can give a metal moments that are too large, or that the real one lacks, and can choose the wrong order."], "caution": "Some of these results are doubtful; see the notes after them.", "values": {"resistivity_300K_microohm_cm": 15, "current_weighted_mean_free_path_300K_nm": null, "size_of_the_currents_spin_polarisation_percent": null, "carriers_by_spin": {"majority": {"plasma_energy_eV": 2.7, "states_at_fermi_level_per_eV_per_atom": 0.44, "electron_phonon_coupling_lambda": 0.37, "transport_electron_phonon_coupling": 0.4}, "minority": {"plasma_energy_eV": 0.5, "states_at_fermi_level_per_eV_per_atom": 0.016, "electron_phonon_coupling_lambda": 0.003, "transport_electron_phonon_coupling": 0.004}}}, "structure": {"cell": {"a": 5.72}, "sites": [["Co", "8c", 0.25, 0.25, 0.25], ["V", "4a", 0, 0, 0], ["Al", "4b", 0.5, 0.5, 0.5]], "relaxed_in": "r²SCAN", "starting_structure": "a calculated one from the Materials Project"}, "measured": ["The measured Curie temperature is 337 K, in a sample with structural defects, from magnetisation against temperature, on an annealed ingot (Gui et al., Advanced Science, 2023)."], "ground_state": {"method": "r²SCAN", "program": "dft", "energy_above_hull_meV_per_atom": 0, "magnetic_order": "ferromagnetic"}, "notes_on_the_results": {"notes": ["The values aren't for the structure given, but for the one to which it relaxes again in PBEsol, where its volume is 1.8% smaller. The moments within its atoms' spheres are 10% below the ground state's, and its net moment is 1.99 μB per formula unit, against the ground state's 2.00.", "The mean free path, weighted by the current, comes out at 263 nm.", "The current is shared between the spins by Ziman's formula, as if only phonons scattered, and no collision flipped a spin. Its polarisation is then −50%.", "One spin has only small pockets, whose carriers have few states of that spin to scatter to. By Ziman's formula they carry 75% of the current and give nearly all of the mean free path, and the other spin's own path is 2.99 nm. Such pockets depend much on the functional, and collisions that flip a spin would shorten their carriers' paths most. The resistivity rests on them too, and may be far too low. So the mean free path and the polarisation aren't among the values.", "Any mean free path isn't scaled to the converged plasma energies, and its convergence wasn't checked. With an eighth of the points on the mesh for the Fermi surface, the resistivity differs by 34%. For a spin that carries much of the current, the density of states on the mesh for the Fermi surface is 3% below the converged one, so λ is probably about as much too low. The phonons' own mesh wasn't refined. The phonons were calculated directly at none of the wavevectors that would double the primitive cell, so an instability there could be missed."]}, "run_times": {"this_property": ["PBEsol single point (4 atoms, 6×6×6 k-mesh, spin-polarised): 5 s on 4 vCPUs (AMD EPYC).", "PBEsol relaxation, 2 runs (4 atoms, spin-polarised): 8 s (9×9×9 k-mesh, 5 steps) and 16 s (17×17×17 k-mesh, 4 steps) on 4 vCPUs (AMD EPYC).", "PBEsol DFPT electron–phonon coupling with its ground state and Boltzmann resistivity (4 atoms, 9×9×9 k-mesh, 3×3×3 q-mesh, 24×24×24 fine k- and q-mesh, spin-polarised): 5.8 min on 16 vCPUs (AMD EPYC).", "Together these used 96 vCPU-minutes."]}}